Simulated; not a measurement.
{"material": "amorphous Si₅₃Mg₃₉La₈ oxynitride with 15% N", "nominal_atomic_percent": {"La": 3.25, "Mg": 15.85, "N": 8.9, "O": 50.45, "Si": 21.54}, "how_its_cells_were_made": "The learned potential PET-MAD-S 1.6 cooled 6 melts of about 100 atoms (starting temperature 3700 to 4000 K) at 82 to 89 K/ps, with its pressure corrected to DFT's, to 45% of their starting temperature, and then to 300 K in a few ps. VASP, in r²SCAN+rVV10 without spin, then relaxed each glass's atoms and volume at 0 K. Springs kept the hot anions from pairing. So fast a quench leaves more disorder than a real glass has, and the composition may really crystallise or unmix.", "cell": "Number 5 of 6. One cell's values scatter about the glass's.", "atoms_in_the_cell": {"La": 4, "Mg": 15, "N": 8, "O": 49, "Si": 20}, "structure": {"method": "A learned potential's quench, last relaxed in r²SCAN+rVV10 by our DFT code.", "cubic_cell_side_angstrom": 10.512, "positions_angstrom": {"La": [[3.6, 9.88, 2.34], [1.68, 6.43, 3.67], [7.06, 0.87, 7.33], [7.29, 4.25, 1.61]], "Mg": [[7.74, 7.65, 3.08], [5.21, 1.98, 3.62], [0.16, 2.28, 8.08], [8.92, 1.08, 0.19], [4.54, 5.95, 6.6], [1.68, 6.86, 0.1], [2.05, 0.37, 9.6], [0.32, 3.53, 4.96], [6.28, 3.87, 8.0], [2.96, 2.41, 5.89], [10.02, 9.21, 8.56], [8.7, 1.18, 3.69], [4.69, 9.52, 9.0], [9.88, 6.04, 8.2], [7.09, 6.43, 9.03]], "N": [[10.35, 10.35, 5.18], [3.84, 3.75, 9.96], [4.43, 9.17, 4.65], [6.91, 0.09, 10.46], [8.51, 7.98, 4.92], [9.43, 3.55, 0.56], [5.55, 5.81, 0.67], [0.14, 7.66, 1.23]], "O": [[8.77, 1.97, 8.97], [8.88, 6.61, 9.88], [6.52, 3.39, 3.78], [6.04, 7.07, 5.75], [5.34, 5.53, 8.4], [0.94, 2.0, 6.3], [3.33, 7.2, 1.97], [7.76, 0.15, 5.06], [10.12, 10.11, 2.5], [5.77, 2.37, 0.72], [7.91, 8.33, 1.14], [5.13, 10.04, 7.18], [2.85, 9.02, 8.75], [1.01, 2.45, 1.88], [2.72, 0.31, 6.26], [1.41, 4.68, 0.47], [8.68, 9.56, 7.22], [9.77, 4.12, 8.27], [1.56, 8.7, 3.6], [2.17, 3.21, 4.21], [5.75, 7.27, 3.08], [3.95, 0.78, 10.04], [7.09, 3.23, 6.4], [7.97, 1.59, 1.89], [0.9, 5.22, 5.93], [1.21, 8.88, 6.65], [7.41, 4.29, 9.52], [3.85, 6.43, 4.73], [5.27, 8.58, 0.93], [1.53, 2.35, 9.53], [6.44, 8.28, 9.24], [8.5, 6.17, 2.05], [4.7, 1.38, 5.36], [0.26, 4.72, 2.85], [7.84, 5.36, 4.91], [1.67, 4.73, 8.46], [5.77, 0.4, 2.55], [9.87, 9.94, 10.38], [1.74, 9.89, 0.83], [0.7, 7.48, 8.72], [0.62, 0.29, 8.09], [3.31, 6.43, 9.81], [5.54, 2.22, 8.57], [1.78, 0.69, 3.57], [3.4, 4.27, 6.57], [3.63, 1.92, 2.43], [2.72, 6.73, 7.15], [8.99, 2.96, 4.53], [8.14, 6.46, 7.31]], "Si": [[4.95, 7.6, 4.55], [8.82, 9.52, 5.59], [0.24, 9.35, 1.1], [0.67, 10.01, 3.77], [0.29, 3.89, 1.47], [2.17, 2.18, 2.98], [4.28, 10.36, 5.83], [2.14, 3.82, 9.74], [2.12, 5.16, 6.98], [6.74, 8.96, 0.15], [4.5, 5.39, 9.87], [6.56, 1.01, 1.3], [1.96, 8.06, 7.82], [4.9, 7.06, 1.57], [9.1, 7.1, 0.87], [7.61, 3.73, 4.96], [8.87, 3.57, 9.47], [4.7, 2.23, 9.95], [1.07, 0.17, 6.49], [7.73, 6.76, 5.79]]}}, "density": {"method": "The volume that VASP's r²SCAN+rVV10 gave after the learned potential's quench.", "known_error": "It was 4% from the measured density (root mean square) in 45 oxide glasses and dense films.", "g_per_cm3": 3.4}, "thermal_conductivity": {"method": "Calculated by the harmonic theory of Allen and Feldman, in r²SCAN+rVV10 without spin, by our plane-wave PAW DFT code. That relaxed the cell's atoms again at its volume, to 0.003 eV/Å, and found its force constants by perturbation theory, at 500 eV and Γ. They were interpolated to 4×4×4 wavevectors, with the long-ranged forces of the Born charges. A mode's diffusivity sums its couplings to the others by the heat flux, and we gave that sum's delta function a Gaussian's standard deviation of 1.5 meV, which is four spacings of the lower half of the modes. The modes have Bose–Einstein statistics, and the structure is frozen at every temperature. Anharmonicity, the long free paths of sound waves, any electrons' heat and a film's interfaces are left out.", "known_error": "It usually reads low, and it failed its check on films. For about 55 bulk oxide glasses at room temperature, it gave a median 0.8 of the measured value, and 0.65 to 1.1 for eight in ten. About a quarter of those were measured as diffusivities, which we multiplied by our own heat capacities. For 19 oxide and nitride films the median was 0.8 too, but that range was 0.5 to 1.6, and it predicted the changes between one laboratory's films no better than assuming none. In–Zn and In–Ga–Zn oxides read 0.45 to 0.75, and no oxide of Hf or Zr could be checked. Other temperatures are nearly unchecked, and the cold values can be much lower still, as Si₃N₄'s was at 100 K.", "at_300_k_w_per_m_k": 1.02, "along_x_y_and_z_at_300_k_w_per_m_k": [0.984, 1.06, 1.03], "by_temperature_w_per_m_k": {"100 K": 0.468, "150 K": 0.683, "200 K": 0.837, "250 K": 0.946, "300 K": 1.02, "400 K": 1.13, "500 K": 1.19, "600 K": 1.23}}, "dielectric_response": {"method": "Perturbation theory in r²SCAN+rVV10 by our DFT code, on a shifted 2×2×2 mesh, with the ions' part from the harmonic modes at Γ. One soft mode can dominate that part in a cell.", "known_error": "These weren't themselves checked against measurements. In 356 oxide cells both constants were a median 2% above those of a method in VASP, whose static constant erred by about 25% against measured oxides. That one was 1.6 to 1.8 times too high for five of nine films with much La or Zr, and only 0.4 to 0.6 of the four highest measured constants, those of Nb₂O₅, SrTa₂O₆, LaLuO₃ and a bismuth borate.", "electronic_dielectric_constant": 2.99, "static_dielectric_constant": 12.4, "mean_born_charges_e": {"La": 3.97, "Mg": 2.07, "N": -2.18, "O": -1.87, "Si": 3.11}}, "run_times": ["r²SCAN+rVV10 relaxation, perturbation theory with a field and Allen–Feldman sums in our DFT code (96 atoms): 378 s on 16 vCPUs (AMD EPYC)."]}